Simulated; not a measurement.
{"formula": "Hg3AsS4Cl", "space_group": "P6_3mc", "property": "band gap", "method": {"name": "HSE06, without phonons or spin–orbit coupling, but for the values that name the coupling", "program": "dft", "known_error": "In our tests on 150 semiconductors to which it gave 1 to 4 eV, HSE06 missed the measured gap by 0.3 eV on average, and was up to about 1 eV too narrow in ionic ones."}, "notes": ["HSE06's band edges were sought on its k-mesh, at points where the ground state's bands lie at or near their edges, and where its own levels pointed to a narrower gap. So a place that symmetry doesn't fix is usually taken from those bands, and is only rough.", "The change that spin–orbit coupling makes to the gap is from HSE06 made self-consistent with it.", "Coordinates of k are in the reciprocal axes of the conventional cell."], "caution": "The crystal's structure or ground state is in some doubt; see the notes after the results.", "structure": {"cell": {"a": 7.511, "c": 9.263}, "sites": [["Hg", "6c", 0.4967, 0.5033, 0], ["As", "2a", 0, 0, 0.0166], ["S", "2b", "1/3", "2/3", 0.1349], ["S", "6c", 0.1487, 0.8513, 0.3853], ["Cl", "2b", "1/3", "2/3", 0.7115]], "relaxed_in": "r²SCAN", "starting_structure": "a measured one from the Crystallography Open Database"}, "values": {"band_gap_eV": 2.33, "gap_type": "indirect", "valence_top_at": "K", "conduction_bottom_at": "near k = (0, 0, 0.2)", "least_direct_gap_eV": 2.73, "least_direct_gap_at": "near k = (0.03, 0.03, 0)", "band_gap_with_spin_orbit_eV": 2.34, "least_direct_gap_with_spin_orbit_eV": 2.72}, "measured": ["The measured optical gap is 2.41 eV, taken as an indirect gap, at room temperature, from a Tauc plot of absorption, on a single crystal, taken here to be of the form with space group P6_3mc (Xu et al., Inorganic Chemistry Frontiers, 2024).", "A measured optical gap includes the effect of vibrations, which usually narrow it, by as much as 1 eV in the widest gaps. The exciton's binding lowers it too, and only some calculations include that. It can lie above a calculated one where the gap is indirect or forbidden, or where it is read from a Tauc plot, which depends on the kind of transition that is assumed."], "ground_state": {"method": "r²SCAN", "program": "dft", "energy_above_hull_meV_per_atom": 11, "band_gap_eV": 1.75, "band_gap_with_spin_orbit_eV": 1.76, "magnetic_order": "none"}, "notes_on_the_results": {"notes": ["The remaining notes are on the crystal's structure and ground state.", "Its volume ends 5% larger than in the measured structure from which it began, which is beyond the usual error."]}, "run_times": {"this_property": ["HSE06 single point with band energies, 2 runs (18 atoms): 40 s (3×3×3 k-mesh, bands at 5 k-points) and 46 s (18 k-points, bands at 2 k-points) on 16 vCPUs (AMD EPYC).", "HSE06+SOC single point with band energies (18 atoms, 18 k-points, bands at 2 k-points): 2.6 min on 32 vCPUs (AMD EPYC).", "Together these used 1.8 vCPU-hours."]}}